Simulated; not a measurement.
{"formula": "YSi", "space_group": "Cmcm", "property": "relaxed structure and formation energy", "method": {"name": "r²SCAN", "program": "dft", "known_error": "On alloys and other crystals with few anions or none in our tests, it missed measured formation enthalpies by 0.05 eV per atom and volumes by 1.5% on average. Its competing phases and elements may have used any of our builds. Put on one zero, their energies agreed within 0.13 meV per atom in nine of ten, but about one magnetic run in fifty ended in another state."}, "notes": ["A learned potential took the relaxation's first steps, and DFT finished it. No distortion of lower symmetry was looked for, except any that an order of spins or orbitals brings, so the crystal may be unstable against one.", "The hull is built from a list of measured and predicted phases of these elements, in the same method. Most of those were relaxed by a learned potential and then loosely by DFT, which in a few left the potential's cell as it was.", "In our tests the cohesive energies of 22 transition metals missed by 0.4 eV per atom on average, and a compound carries its elements' errors in proportion.", "The states at the Fermi level are averaged over about 0.1 eV.", "A label such as Y1 counts that element's sites, in the structure's order.", "A crystal with this formula and space group has been made, but this one began from another, predicted structure, and needn't have the same arrangement of atoms.", "The formation energy is relative to hcp Y (ferromagnetic in r²SCAN, unlike the real metal; the moments lower that metal by about 40 meV per Y atom) and diamond Si."], "structure": {"cell": {"a": 4.307, "b": 12.82, "c": 6.32}, "sites": [["Y", "4c", 0, 0.0497, 0.25], ["Y", "4c", 0, 0.7764, 0.25], ["Si", "8f", 0, 0.4038, 0.0558]], "relaxed_in": "r²SCAN", "before_relaxation": {"source": "a guess, made by putting other elements into another crystal's structure, and relaxing or resizing it with learned potentials", "space_group": "Cmcm", "cell": {"a": 4.336, "b": 12.876, "c": 6.287}, "sites": [["Y", "4c", 0, 0.0521, 0.25], ["Y", "4c", 0, 0.7786, 0.25], ["Si", "8f", 0, 0.4046, 0.0559]]}}, "values": {"formation_energy_eV_per_atom": -0.871, "energy_above_hull_meV_per_atom": 29, "cohesive_energy_eV_per_atom": 5.27, "band_gap_eV": 0.0, "states_at_fermi_level_per_eV_per_atom": 0.56, "unenhanced_sommerfeld_coefficient_mJ_per_K2_per_mol_of_atoms": 1.33, "density_g_per_cm3": 4.45, "volume_Å3_per_atom": 21.81, "magnetic_order": "none", "dimensions_of_bonding": 3, "is_polar": false, "nearest_neighbours_Å": {"Si–Si": 2.46, "Y–Si": 2.95}, "neighbours": {"Y1": "8 Si (4 at 2.95 and 4 at 3.10 Å) and 5 Y (2 at 3.41, 1 at 3.50 and 2 at 3.62 Å)", "Y2": "6 Si (4 at 2.97 and 2 at 3.01 Å) and 3 Y (1 at 3.50 and 2 at 3.62 Å)", "Si": "2 Si at 2.46 and 2.56 Å (106° apart) and 7 Y at 2.95 to 3.10 Å"}, "lowest_mixture_of_other_formulas": [{"formula": "Y11Si10", "space_group": "I4/mmm", "share_of_atoms": 0.768, "formation_energy_eV_per_atom": -0.835, "structure_is_by_analogy": true}, {"formula": "Y8Si11", "space_group": "Imm2", "share_of_atoms": 0.232, "formation_energy_eV_per_atom": -0.786, "structure_is_from": "OQMD"}], "energy_above_that_mixture_meV_per_atom": -48}, "measured": ["Measured on YSi (Bf, Cmcm): density 4.5 g/cm³.", "Measured on YSi (BCr type, Cmcm): density 4.54 g/cm³."], "notes_on_the_results": {"notes": ["The crystal lies 29 meV per atom above another structure of this formula, one from the Materials Project in space group Cmcm too but with its atoms arranged differently. That structure has a formation energy of −0.900 eV per atom and 21.7 Å³ per atom, and is listed with 4 atoms in its primitive cell. On its own mesh of k-points, that structure's gap is zero in r²SCAN.", "The relaxed crystal is itself among the listed phases.", "No lower state came from starting with parallel or opposed spins. The first, coarse run had moments, which died in the relaxation."]}, "run_times": {"relaxation_and_ground_state": ["The learned potential PET-MAD, first guess at the structure, which DFT may not use (8 atoms): 12 s on 4 vCPUs (AMD EPYC).", "r²SCAN single point, 9 runs (8 atoms): from 5 s (192 k-points, light settings) to 18 s (192 k-points, spin-polarised, light settings) on 4 vCPUs (AMD EPYC), summing to 1.8 min.", "r²SCAN single point, 2 runs (16 atoms, 96 k-points, spin-polarised, light settings): 12 s each on 16 vCPUs (AMD EPYC).", "r²SCAN relaxation, 3 runs (8 atoms): from 10 s (480 k-points, 4 steps) to 16 s (216 k-points, spin-polarised, 5 steps) on 16 vCPUs (AMD EPYC), summing to 39 s.", "r²SCAN single point with band energies (8 atoms, 270 k-points, bands at 238 k-points): 9 s on 16 vCPUs (AMD EPYC).", "Together these used 27 vCPU-minutes."]}}